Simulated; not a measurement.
{"formula": "Ba2CeYO5", "space_group": "Cmc2_1", "property": "electric field gradients and quadrupole couplings", "method": {"name": "r²SCAN+U (U = 1 eV on Ce)", "program": "dft", "known_error": "In our tests on 74 crystals, none a known magnet or with a U, 83 quadrupole couplings lay typically 10% from the measured ones, but small ones can be far off, and in four salts with nearly degenerate d orbitals Fe's Mössbauer splittings were mostly 1.6 to 3 times too large."}, "notes": ["The gradients are for atoms at rest. Vzz is the tensor's principal value of largest size. A coupling is the size of eQVzz/h, for the isotope's tabulated quadrupole moment Q (Stone, IAEA, INDC(NDS)-0833, 2021). A site's number counts its element's sites in the structure's order.", "Spin–orbit coupling is left out, which can move the gradients at and beside Ce. In our tests it moved some heavy elements' by next to nothing, and Bi's in Bi₂Se₃ by over half.", "The gradients are those of the magnetic state, whose order, uneven filling of the orbitals or slight distortion can give a site a gradient or an asymmetry that the structure's symmetry forbids. Where it makes a site's atoms differ, the largest is given. An NQR line leaves out the hyperfine field of that order, which would split it.", "The remaining notes are on the crystal's structure and ground state.", "In our tests on UO₂, CeO₂ and CeF₃, the gap in r²SCAN+U was about 1 to 3 eV too narrow (against the measured gaps in Chen and Kaltsoyannis, J. Phys. Chem. C 126, 11426, 2022; Lukens et al., Chemical Science, 2023; and Itoh et al., Journal of Luminescence, 2009).", "r²SCAN+U can choose the wrong magnetic order, or give one to a crystal that really has none."], "caution": "Some of these results are doubtful; see the notes after them.", "structure": {"cell": {"a": 3.678, "b": 15.106, "c": 11.536}, "sites": [["Ba", "4a", 0, 0.1132, 0], ["Ba", "4a", 0, 0.1374, 0.4199], ["Ce", "4a", 0, 0.4744, 0.2312], ["Y", "4a", 0, 0.2252, 0.6906], ["O", "4a", 0, 0.0756, 0.6441], ["O", "4a", 0, 0.2746, 0.0604], ["O", "4a", 0, 0.3107, 0.3098], ["O", "4a", 0, 0.3719, 0.6963], ["O", "4a", 0, 0.4965, 0.9211]], "relaxed_in": "r²SCAN+U (U = 1 eV on Ce)", "starting_structure": "a calculated one from the Alexandria database"}, "values": {"sites": {"Ba1": {"Vzz_1e21_V_per_m2": -19.7, "asymmetry": 0.28, "isotope": "137Ba", "quadrupole_coupling_size_MHz": 113, "highest_NQR_line_MHz": 57.1}, "Ba2": {"Vzz_1e21_V_per_m2": -7.66, "asymmetry": 0.12, "isotope": "137Ba", "quadrupole_coupling_size_MHz": 43.7, "highest_NQR_line_MHz": 21.9}, "Ce": {"Vzz_1e21_V_per_m2": null}, "Y": {"Vzz_1e21_V_per_m2": 10.5, "asymmetry": 0.11}, "O1": {"Vzz_1e21_V_per_m2": -2.47, "asymmetry": 0.69, "Vzz_axis": "along a", "isotope": "17O", "quadrupole_coupling_size_MHz": 1.53, "highest_NQR_line_MHz": 0.425}, "O2": {"Vzz_1e21_V_per_m2": 2.33, "asymmetry": 0.82, "Vzz_axis": "along a", "isotope": "17O", "quadrupole_coupling_size_MHz": 1.44, "highest_NQR_line_MHz": 0.393}, "O3": {"Vzz_1e21_V_per_m2": -1.52, "asymmetry": 0.62, "Vzz_axis": "at 52° to its shortest bond (to Y)", "isotope": "17O", "quadrupole_coupling_size_MHz": 0.943, "highest_NQR_line_MHz": 0.266}, "O4": {"Vzz_1e21_V_per_m2": -3.15, "asymmetry": 0.36, "Vzz_axis": "along its bonds to Ce and Y", "isotope": "17O", "quadrupole_coupling_size_MHz": 1.95, "highest_NQR_line_MHz": 0.571}, "O5": {"Vzz_1e21_V_per_m2": -0.79, "asymmetry": 0.46, "Vzz_axis": "towards a neighbouring Ce", "isotope": "17O", "quadrupole_coupling_size_MHz": 0.491, "highest_NQR_line_MHz": 0.142}}}, "ground_state": {"method": "r²SCAN+U", "program": "dft", "energy_above_hull_meV_per_atom": 96, "magnetic_order": "antiferromagnetic"}, "notes_on_the_results": {"notes": ["In 10²¹ V/m², Vzz comes out as −11.2 (asymmetry 0.80) at Ce. That isn't given as a value, since the f shell may be partly filled, and this calculation can't be relied on for which of its orbitals are filled.", "By Löwdin's projections, O1's p orbital along the axis of Vzz holds 1.63 electrons, and the two across it 1.63 each on average; O2's p orbital along the axis of Vzz holds 1.64 electrons, and the two across it 1.68 each on average; O4's p orbital along the axis of Vzz holds 1.67 electrons, and the two across it 1.65 each on average. These counts move charge from anions to cations, so they compare only between sites with like neighbours, and to about 0.03 electron. In our tests an imbalance of under 0.2 electron followed the gradient poorly.", "Where the asymmetry is near 1, Vzz's sign and axis say little.", "The remaining notes are on the crystal's structure and ground state.", "The electrons with a U may settle in several states, and this is the lowest that a search found in this cell."]}, "run_times": {"this_property": ["r²SCAN+U single point with electric field gradients (36 atoms, 72 k-points, spin-polarised): 97 s on 16 vCPUs (AMD EPYC).", "r²SCAN+U single point (36 atoms, 72 k-points, spin-polarised): 1.9 min on 16 vCPUs (AMD EPYC).", "Together these used 57 vCPU-minutes."]}}